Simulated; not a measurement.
{"formula": "Ni15Al4Si", "space_group": "P4/mmm", "property": "relaxed structure and formation energy", "method": {"name": "r²SCAN", "program": "dft", "known_error": "On magnetic metals in our tests, it missed measured formation enthalpies by 0.08 eV per atom and volumes by 2% on average. Its competing phases and elements may have used any of our builds. Put on one zero, their energies agreed within 0.13 meV per atom in nine of ten, but about one magnetic run in fifty ended in another state."}, "notes": ["A learned potential took the relaxation's first steps, and DFT finished it. No distortion of lower symmetry was looked for, except any that an order of spins or orbitals brings, so the crystal may be unstable against one.", "The hull is built from a list of measured and predicted phases of these elements, in the same method. Most of those were relaxed by a learned potential and then loosely by DFT, which in a few left the potential's cell as it was.", "In our tests the cohesive energies of 22 transition metals missed by 0.4 eV per atom on average, and a compound carries its elements' errors in proportion.", "The states at the Fermi level are averaged over about 0.1 eV.", "A label such as Ni1 counts that element's sites, in the structure's order.", "The formation energy is relative to ferromagnetic fcc Ni, fcc Al and diamond Si.", "Our list of phases has no other structure of this formula, so none was compared."], "caution": "Some of these results are doubtful; see the notes after them.", "structure": {"cell": {"a": 3.513, "c": 17.583}, "sites": [["Ni", "1a", 0, 0, 0], ["Ni", "2e", 0, 0.5, 0.5], ["Ni", "2g", 0, 0, 0.1972], ["Ni", "2g", 0, 0, 0.3992], ["Ni", "4i", 0, 0.5, 0.0961], ["Ni", "4i", 0, 0.5, 0.2986], ["Al", "2h", 0.5, 0.5, 0.1982], ["Al", "2h", 0.5, 0.5, 0.3992], ["Si", "1c", 0.5, 0.5, 0]], "relaxed_in": "r²SCAN", "before_relaxation": {"source": "a calculated one from the Alexandria database", "space_group": "P4/mmm", "cell": {"a": 3.555, "c": 17.749}, "sites": [["Ni", "1a", 0, 0, 0], ["Ni", "2e", 0, 0.5, 0.5], ["Ni", "2g", 0, 0, 0.1971], ["Ni", "2g", 0, 0, 0.3994], ["Ni", "4i", 0, 0.5, 0.0959], ["Ni", "4i", 0, 0.5, 0.2987], ["Al", "2h", 0.5, 0.5, 0.1983], ["Al", "2h", 0.5, 0.5, 0.3992], ["Si", "1c", 0.5, 0.5, 0]]}}, "values": {"formation_energy_eV_per_atom": -0.426, "energy_above_hull_meV_per_atom": 1, "cohesive_energy_eV_per_atom": 4.87, "band_gap_eV": 0.0, "states_at_fermi_level_per_eV_per_atom": 0.58, "unenhanced_sommerfeld_coefficient_mJ_per_K2_per_mol_of_atoms": 1.37, "density_g_per_cm3": 7.78, "volume_Å3_per_atom": 10.85, "magnetic_order": "ferromagnetic", "kind_of_order_is_decided_in_this_method": true, "net_moment_μB_per_formula_unit": 3.94, "dimensions_of_bonding": 3, "is_polar": false, "nearest_neighbours_Å": {"Ni–Ni": 2.44, "Ni–Si": 2.44, "Ni–Al": 2.48}, "neighbours": {"Ni1": "8 Ni at 2.44 Å and 4 Si at 2.48 Å [cuboctahedron]", "Ni2, Ni3, Ni4 and Ni6": "8 Ni at 2.48 to 2.50 Å and 4 Al at 2.48 to 2.49 Å [cuboctahedron]", "Ni5": "8 Ni (2 at 2.44, 4 at 2.48 and 2 at 2.50 Å), 2 Si at 2.44 Å and 2 Al at 2.51 Å [cuboctahedron]", "Al1 and Al2": "12 Ni at 2.48 to 2.51 Å [cuboctahedron]", "Si": "12 Ni (8 at 2.44 and 4 at 2.48 Å) [cuboctahedron]"}, "shortest_distances_of_other_pairs_Å": {"Al–Si": 3.49, "Al–Al": 3.51, "Si–Si": 3.51}, "lowest_mixture_of_other_formulas": [{"formula": "Ni3Al", "space_group": "Pm-3m", "share_of_atoms": 0.6, "formation_energy_eV_per_atom": -0.424, "structure_is_from": "the Materials Project"}, {"formula": "Ni6AlSi", "space_group": "P4/mmm", "share_of_atoms": 0.4, "formation_energy_eV_per_atom": -0.431, "structure_is_from": "the Materials Project"}], "energy_above_that_mixture_meV_per_atom": 1}, "notes_on_the_results": {"notes": ["The relaxed crystal is itself among the listed phases, one from Alexandria.", "DFT often gives a metal weak moments that the real one lacks, so this one's may not be real."]}, "run_times": {"relaxation_and_ground_state": ["The learned potential PET-OMat, first guess at the structure, which DFT may not use (20 atoms): 14 s on 4 vCPUs (AMD EPYC).", "r²SCAN single point, 23 runs (20 atoms): from 14 s (144 k-points, light settings) to 83 s (144 k-points, spin-polarised, light settings) on 4 vCPUs, summing to 16 min.", "r²SCAN single point, 24 runs (spin-polarised): from 31 s to 1.9 min (both of those: 40 atoms, 72 k-points, light settings) on 16 vCPUs, summing to 27 min.", "r²SCAN relaxation, 2 runs (20 atoms, spin-polarised): 41 s (256 k-points, 5 steps) and 80 s (968 k-points, 4 steps) on 16 vCPUs.", "r²SCAN single point with band energies (20 atoms, 968 k-points, bands at 130 k-points, spin-polarised): 2.7 min on 16 vCPUs (Intel Xeon).", "Together these used 9.5 vCPU-hours."]}}